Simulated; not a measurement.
{"formula": "SiP2O7", "space_group": "Pa-3", "property": "the optical frequencies, with the atoms that move in each", "method": {"name": "lattice dynamics at Γ, starting from the crystal as relaxed in B3LYP", "program": "our DFT code", "run_in": "B3LYP", "as_run": ["Our DFT code calculated the vibrations at Γ by perturbation theory in B3LYP, for the relaxed crystal."], "in_general": "The harmonic frequencies at the zone centre of the primitive cell are calculated in the ground state's own method and magnetic order, for a metal or an insulator. They leave out the longitudinal shift, anharmonicity and the rest of the zone, so they can't show that a crystal is stable. Against 15 or more crystals' measurements, r²SCAN's and HSE06's highest frequency was typically 2 or 3% off, more if soft. Our DFT code gives the force constants, or VASP the forces on displaced atoms, from which our own scripts take them. The scripts impose the crystal's symmetry and the acoustic sum rule, and find the modes.", "caveats": ["This is the small average cell, with straight P–O–P links. The real cubic crystal has a cell 27 times as large, in which most are bent."]}, "notes": ["Our DFT code calculated the vibrations at Γ by perturbation theory in B3LYP, for the relaxed crystal."], "structure": {"cell": {"a": 7.705}, "sites": [["Si", "4a", 0, 0, 0], ["P", "8c", 0.3814, 0.3814, 0.3814], ["O", "4b", 0.5, 0.5, 0.5], ["O", "24d", 0.0609, 0.6963, 0.4011]], "relaxed_in": "B3LYP", "starting_structure": "a calculated one from the Materials Project"}, "values": {"lowest_optical_vibration_at_Γ_in_cm⁻¹": 100, "highest_vibration_at_Γ_without_the_longitudinal_shift_in_cm⁻¹": 1354}, "notes_on_the_results": {"notes": ["Optical vibrations at Γ in cm⁻¹, each with the element that has the largest share of its kinetic energy: 100 (×3, 99% O), 100 (×2, 84% O), 118 (×3, 84% O), 120 (72% O), 142 (×3, 91% O), 192 (72% O), 206 (×3, 73% O), 226 (×3, 94% O), 243 (×2, 85% O), 252 (×2, 65% O), 253 (92% O), 269 (×3, 80% O), 276 (×3, 89% O), 329 (×3, 58% O), 361 (×3, 82% O), 372 (×3, 50% O), 387 (97% O), 387 (×3, 81% O), 392 (×2, 92% O), 398 (×2, 59% O), 414 (×3, 89% O), 434 (×3, 86% O), 437 (×3, 56% O), 441 (×3, 82% O), 443 (48% O), 443 (×2, 90% O), 448 (×3, 66% O), 551 (×2, 60% O), 568 (×3, 70% O), 578 (×3, 51% O), 602 (50% Si), 621 (×3, 47% Si), 645 (×3, 37% Si), 658 (×2, 39% O), 680 (×3, 45% O), 707 (80% P), 727 (×3, 72% P), 1046 (×3, 81% O), 1048 (83% O), 1126 (×2, 63% O), 1129 (×3, 62% O), 1182 (×3, 87% O), 1189 (×3, 65% O), 1193 (×2, 63% O), 1199 (96% O), 1200 (×3, 95% O), 1205 (×3, 65% O), 1249 (91% O), 1354 (×3, 69% O). In a polar crystal these are the transverse frequencies.", "Each element's frequency in cm⁻¹, if one of its atoms moved in every primitive cell, all in step, with the other atoms held, as a root mean square over sites and directions: Si 517, P 767 and O 677. The root mean square of all the frequencies at Γ, with the three acoustic ones as zero, is 682 cm⁻¹."]}, "run_times": {"this_calculation": ["Our DFT code, B3LYP DFPT Γ-point phonons with their ground state (40 atoms, 3×3×3 k-mesh): 26 min on 32 vCPUs (Intel Xeon)."]}}